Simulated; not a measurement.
{"formula": "BaCaAuZn", "space_group": "Amm2", "property": "orbital make-up of the electronic states", "method": {"name": "r²SCAN, with Löwdin's projections of the states", "program": "our DFT code", "known_error": "In our tests on 61 crystals, our DFT code and VASP agreed within 0.05 eV on a centre and 1 point on a share nine times in ten, but another choice of orbitals often changes a share by 10 to 60% of itself, and typically moves a centre by 0.1 eV, or by 0.3 for an early metal's d and 0.7 for a metal's p."}, "notes": ["Our DFT code projects the states on free atoms' orbitals, made orthogonal by Löwdin's method, and our own script averages over energy, so counts and shares are approximate.", "A shell's centre is the mean energy of the middle 80% of its filled states, over all its element's atoms, and its marks are the means around their 10% and 90% points. Its count includes its share of the bonds, so a formally empty shell has one too.", "In our tests against measurement (in arXiv:1505.05245 and arXiv:2007.11150), r²SCAN put the d states of Zn and Cd 1.6 to 3.2 eV too high.", "Energies are from the Fermi level, and states are counted down to −12 eV, or −17 for Ba 5p and Zn 3d. A shell may have gaps between its marks, so its centre is a mean and needn't be a level. Weight in a distant band can pull a mark far out, and the centre too.", "Densities of states are of both spins, and are converged to about 5%, except beside narrow peaks and in dips. Those at the Fermi level are averaged over about 0.1 eV, so beside a steep edge they take in its tail.", "The empty d shells of Ba and Ca are projected on for the shares, and not for the counts.", "The d shells of Ba and Ca are wide enough to take in part of the neighbours' states, so their weight at the Fermi level can be too high.", "These states are calculated without spin–orbit coupling, which would split Au 5d and Ba 5p."], "caution": "Some of these results are doubtful; see the notes after them.", "values": {"filled_shells": {"Ba 5p": {"electrons_per_atom": 6.0, "centre_eV": -14.14, "lower_mark_eV": -14.3, "upper_mark_eV": -14.0}, "Au 5d": {"electrons_per_atom": 9.8, "centre_eV": -4.7, "lower_mark_eV": -5.2, "upper_mark_eV": -4.3}, "Zn 3d": {"electrons_per_atom": 10.0, "centre_eV": -7.49, "lower_mark_eV": -7.6, "upper_mark_eV": -7.3}}, "states_at_the_fermi_level_per_eV_per_atom": 0.67, "mean_states_per_eV_per_atom_in_ranges_from_the_fermi_level": {"−1.5 to 0 eV": 0.47, "−0.3 to 0 eV": 0.74, "0 to 0.3 eV": 0.69, "0 to 1.5 eV": 0.9}, "shares_at_the_fermi_level_percent": {"Ba 5d": 41, "Ca 3d": 17, "Au 5d": 2, "the rest": 40}, "states_at_the_fermi_level_per_eV_per_atom_of_its_element": {"Ba 5d": 1.09, "Ca 3d": 0.45, "Au 5d": 0.05, "Zn 3d": 0.006}}, "structure": {"cell": {"a": 4.48, "b": 4.495, "c": 12.148}, "sites": [["Ba", "2a", 0, 0, 0], ["Ca", "2b", 0.5, 0, 0.2823], ["Au", "2a", 0, 0, 0.7198], ["Zn", "2b", 0.5, 0, 0.6038]], "relaxed_in": "r²SCAN", "starting_structure": "a calculated one from the Alexandria database"}, "ground_state": {"method": "r²SCAN", "program": "our DFT code", "energy_above_hull_meV_per_atom": 62, "magnetic_order": "none"}, "notes_on_the_results": {"notes": ["Within 1.5 eV of the Fermi level the density of states, per eV and atom and averaged over about 0.1 eV, is highest (1.23) at +0.75 eV. Within 1.5 eV of the Fermi level it is lowest (0.23) at the lower end of that range.", "The rest of the states lies in shells that aren't named, such as most elements' outer s, or in no orbital, as between the atoms. At the Fermi level it is so large that the named shells are a poor description. Most metals' empty p shells aren't projected on, so their neighbours' counts and shares take in part of that weight."]}, "run_times": {"this_property": ["Our DFT code, r²SCAN single point with density of states, 2 runs (4 atoms, 648 k-points, 3,840-point k-mesh for the density of states): 27 to 31 s each on 16 vCPUs (AMD EPYC).", "Of these, the runs added for the analysis of the shells (methods run: r²SCAN) used 8.3 vCPU-minutes.", "Of these, the runs added for the analysis of the Fermi level (methods run: r²SCAN) used 7.2 vCPU-minutes.", "A calculation may also rest on runs that weren't added for it."]}}